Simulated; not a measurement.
{"formula": "In2Te5", "space_group": "I4/m", "property": "Seebeck coefficient against doping and temperature", "of": {"carriers": "holes"}, "method": {"name": "Boltzmann equation at a constant relaxation time, on r²SCAN's bands with spin–orbit coupling and without rVV10", "program": "The DFT code and BoltzTraP2 26.3.1", "known_error": "In our only tests with gaps over 1 eV in r²SCAN, on three oxides and TiCoSb, whose gaps reach 2.2 eV, it fell short of all 14 measured coefficients, typically by a third."}, "notes": ["BoltzTraP2 interpolated the bands from 444 k-points that symmetry leaves distinct, and misses further points near the edges by about 1 meV.", "Each mass is that of one parabolic band with as many holes and the same conductivity or Seebeck coefficient. Those are of the holes alone, and count the undoped crystal's own among them.", "The values without an axis are for grains of all orientations side by side.", "While one sign of carrier conducts, the coefficient depends on how the relaxation time changes with energy, and not on its length. The second set of values has scattering in proportion to the density of states, which in doped crystals missed measurements by more, nearly always falling short, and sometimes had the wrong sign.", "The highest power factor is sought among the dopings of 10¹⁷ to 10²¹ per cm³ that give the coefficient the carriers' own sign, and leave the Fermi level within 0.5 eV of the gap.", "Doping only moves the Fermi level in the static crystal's bands, which is crude at 10²¹ per cm³. Phonon drag and polarons are left out, and whether the crystal can be so doped or so heated isn't calculated.", "The remaining notes are on the crystal's structure and ground state.", "The gap in r²SCAN+rVV10 is typically 20 to 30% too narrow, by our tests."], "caution": "Some of these results are doubtful; see the notes after them.", "values": {"net_doping_per_cm3": [1e+18, 1e+19, 1e+20, 1e+21], "seebeck_coefficient_microvolt_per_K": {"300 K": [598, 401, 212, 57], "600 K": [679, 481, 284, 98], "900 K": [638, 518, 321, 127]}, "seebeck_coefficient_with_scattering_by_density_of_states_microvolt_per_K": {"300 K": [532, 336, 156, 36], "600 K": [630, 432, 239, 66], "900 K": [492, 476, 281, 91]}, "seebeck_coefficient_by_axis_microvolt_per_K": {"a": {"300 K": [597, 400, 212, 57], "600 K": [678, 480, 284, 97], "900 K": [678, 517, 319, 124]}, "c": {"300 K": [609, 411, 219, 58], "600 K": [688, 489, 293, 118], "900 K": [271, 535, 344, 161]}}, "conductivity_over_relaxation_time_1e18_per_ohm_m_s": {"300 K": [0.053, 0.53, 5.1, 41], "600 K": [0.044, 0.44, 4.3, 35], "900 K": [0.039, 0.36, 3.5, 29]}, "conductivity_over_relaxation_time_by_axis_1e18_per_ohm_m_s": {"a": {"300 K": [0.075, 0.74, 7.2, 57], "600 K": [0.062, 0.61, 6.0, 49], "900 K": [0.052, 0.5, 4.9, 40]}, "c": {"300 K": [0.011, 0.11, 1.1, 8.2], "600 K": [0.0092, 0.092, 0.91, 7.7], "900 K": [0.011, 0.081, 0.8, 7.1]}}, "undoped_seebeck_coefficient_microvolt_per_K": {"600 K": -290, "900 K": -247}, "undoped_seebeck_coefficient_with_scattering_by_density_of_states_microvolt_per_K": {"600 K": -749, "900 K": -486}, "undoped_seebeck_coefficient_by_axis_microvolt_per_K": {"a": {"600 K": 231, "900 K": 82}, "c": {"600 K": -1001, "900 K": -714}}, "undoped_conductivity_over_relaxation_time_1e18_per_ohm_m_s": {"600 K": 0.00021, "900 K": 0.017}, "undoped_conductivity_over_relaxation_time_by_axis_1e18_per_ohm_m_s": {"a": {"600 K": 0.00018, "900 K": 0.015}, "c": {"600 K": 0.00027, "900 K": 0.021}}, "undoped_carriers_of_each_sign_per_cm3": {"600 K": 1700000000000000.0, "900 K": 1.6e+17}, "fermi_level_below_the_valence_band_top_eV": {"300 K": [-0.11, -0.05, 0.01, 0.14], "600 K": [-0.29, -0.17, -0.05, 0.12], "900 K": [-0.48, -0.31, -0.13, 0.09]}, "conductivity_mass_in_electron_masses": {"300 K": [0.53, 0.53, 0.55, 0.69], "600 K": [0.64, 0.64, 0.65, 0.8], "900 K": [0.78, 0.78, 0.8, 0.96]}, "seebeck_mass_in_electron_masses": {"300 K": [2.2, 2.3, 2.3, 1.9], "600 K": [2.1, 2.1, 2.1, 1.8], "900 K": [1.9, 1.9, 1.9, 1.6]}, "highest_power_factor_over_relaxation_time_1e10_W_per_m_K2_s": {"300 K": 26, "600 K": 47, "900 K": 55}, "doping_at_that_power_factor_per_cm3": {"300 K": 2e+20, "600 K": 4e+20, "900 K": 5e+20}, "seebeck_coefficient_at_that_power_factor_microvolt_per_K": {"300 K": 148, "600 K": 177, "900 K": 184}, "gap_of_these_bands_eV": 1.16}, "structure": {"cell": {"a": 8.105, "c": 7.352}, "sites": [["In", "4d", 0, 0.5, 0.25], ["Te", "2a", 0, 0, 0], ["Te", "8h", 0.1947, 0.3201, 0]], "relaxed_in": "r²SCAN+rVV10", "starting_structure": "a calculated one from the Alexandria database"}, "ground_state": {"method": "r²SCAN+rVV10", "program": "dft", "energy_above_hull_meV_per_atom": 0, "magnetic_order": "none"}, "notes_on_the_results": {"notes": ["The undoped crystal's own electrons and holes change the coefficient by 10 μV/K or more up to 10¹⁸ per cm³ at 900 K, and the second set's often at heavier doping and lower temperature too. Those values hang on the gap, and on giving electrons and holes the same relaxation time. r²SCAN usually makes a gap too narrow. HSE06 gives these bands a gap of 1.45 eV.", "The bands have a gap of 1.16 eV, against a gap of 1.22 eV without spin–orbit coupling.", "Within 0.3 eV of their top, the valence bands have maxima at the zone-boundary point k = (0.5, 0.5, 0) (2 valleys) and at a point near k = (0.21, 0.15, 0) (4 valleys, 0.27 eV lower). Here k is in the reciprocal axes of the conventional cell. Valleys with a barrier of under 15 meV between them count as one.", "The undoped values hang on the gap, and the coefficient above all on the assumption that electrons and holes have the same relaxation time. At 600 K they hold only for a perfect crystal, since a real one's defects can outnumber so few carriers. At 600 K the coefficient can be tens of μV/K off, since the sums count no state over 18 kT from the Fermi level. At 300 K the gap is too wide for the sums to give them."]}, "run_times": {"this_property": ["r²SCAN single point, 2 runs (7 atoms): 9 s (45 k-points) and 20 s (192 k-points) on 4 vCPUs (AMD EPYC).", "r²SCAN single point with band energies, 4 runs (7 atoms, 45 k-points): from 11 s (bands at 17 k-points) to 25 s (bands at 68 k-points) on 4 vCPUs (AMD EPYC), summing to 69 s.", "r²SCAN+SOC single point with band energies, 3 runs (7 atoms, 45 k-points): from 16 s (bands at 32 k-points) to 43 s (bands at 262 k-points) on 16 vCPUs (AMD EPYC), summing to 92 s.", "BoltzTraP2, band interpolation and Boltzmann transport (7 atoms, 9 bands, 444 irreducible k-points): 4 s on 4 vCPUs (AMD EPYC).", "BoltzTraP2, band interpolation and search for valleys (7 atoms, 9 bands, 444 irreducible k-points): 3 s on 4 vCPUs (AMD EPYC).", "Together these used 32 vCPU-minutes."]}}